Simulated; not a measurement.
{"material": "amorphous Sc₀.₉Y₀.₁O₁.₅ on 4H-SiC", "family": "amorphous insulators on GaN and silicon carbide", "design": {"channel": "4H-SiC", "host": "Sc", "guest": "Y", "share": 0.1, "nitrogen": 0}, "what": "one cell of amorphous Sc₀.₉Y₀.₁O₁.₅", "formula": "Sc38Y4O63", "method": "Quenched from the melt with the learned potential PET-MAD, which also gave the vibrations, and relaxed with its cell in r²SCAN (our DFT code). The gap with vibrations is from one snapshot, so its difference from the gap at rest is noisy. A gap is at Γ. It passes over one filled level for every 20 anions, and up to as many empty ones that are spread over fewer than ten atoms. Our DFT code is version 0.2.0, and VASP is version 6.6.1, in our patched build r10. PET-MAD gives forces in two ways, as the gradient of its energy and by a quicker direct prediction, which needn't agree with it. This cell was quenched with the gradient, and the glasses in the method's own check against measurements with the direct forces. The optical permittivity is from r²SCAN in VASP.", "check_against_measurements": {"summary": "Barriers for holes were compared with 18 photoemission values from three groups, mostly of simple oxides on GaN. A change of insulator within one group's values was 0.63 eV off, against 1.03 eV for predicting no change, but among the metal oxides alone it was hardly better than predicting no change. Barriers for electrons failed the same check (1.6 eV off, no better than no change), and oxynitrides, the interface's own dipole and the other properties are unchecked.", "properties": {"barrier for holes": {"bar": "missed, with an error in a change of 0.63 eV, where 0.5 was allowed and predicting no change gives 1.03", "least_change_taken_as_resolved": "0.65 eV"}}, "failed": {"barrier for electrons": "an error in a change of 1.63 eV, against a bar of 0.50 and 1.60 for predicting no change"}}, "known_limit": "Against 12 measured cases on GaN and SiC, ten of this method's conduction edges were within about 0.8 eV, as often high as low. MgO's was about 3 eV too low, and that of an oxide of Al and Ti 1.5 eV too high. So a change in the barrier for electrons between insulators was no better than predicting none.", "caveats": ["By our own rule, a cell is partly crystallised if its cations' strongest Bragg peak is over half a perfect crystal's. Glassy ones have 0.15 to 0.4 of it, and some lie between.", "The hybrid's gaps of these glasses can miss those of real films by about 2 eV either way. Silica's is 9.9 eV against a measured 8.9 (Afanas'ev and Stesmans, 2000), and MgO's barriers on GaN are 2.3 eV for holes and 0.1 for electrons, against a measured 1.2 and 2.8 (Supardan and colleagues, 2019)."], "quench_ps": 14.1, "partly_crystallised": false, "density_g_cm3": 3.886, "optical_permittivity_zz": 4.264, "gap_ev": {"r2scan": 4.299, "hse06": 5.508, "dielectric_dependent_pbe0": 6.118, "dielectric_dependent_pbe0_with_vibrations": 5.818}, "cations": {"Sc": {"anions_around": 5.947, "median_bond_angstrom": 2.112}, "Y": {"anions_around": 7.25, "median_bond_angstrom": 2.342}}, "largest_force_left_ev_angstrom": 0.026, "structure_from_learned_potential": {"lattice_angstrom": [[10.961, 0.0, 0.0], [0.0, 10.961, 0.0], [0.0, 0.0, 10.961]], "sites_fractional": [["Sc", 0.2365, 0.0335, 0.2244], ["O", 0.4019, 0.6243, 0.4783], ["Sc", 0.3346, 0.2606, 0.4104], ["Sc", 0.1971, 0.7561, 0.2236], ["Sc", 0.9725, 0.9705, 0.7122], ["Sc", 0.4067, 0.3405, 0.6636], ["O", 0.4787, 0.3935, 0.4957], ["Sc", 0.5201, 0.4383, 0.899], ["Sc", 0.465, 0.7918, 0.5285], ["O", 0.9199, 0.0894, 0.3271], ["Sc", 0.8951, 0.4306, 0.4479], ["O", 0.4154, 0.101, 0.3128], ["O", 0.7222, 0.4257, 0.5417], ["O", 0.8087, 0.9659, 0.6064], ["O", 0.0831, 0.9391, 0.8605], ["O", 0.5789, 0.8114, 0.1383], ["O", 0.876, 0.4163, 0.0879], ["Sc", 0.1542, 0.3462, 0.2123], ["O", 0.8012, 0.62, 0.7145], ["O", 0.1259, 0.9146, 0.3177], ["Y", 0.7127, 0.7281, 0.3026], ["Sc", 0.2, 0.5488, 0.5011], ["O", 0.6943, 0.492, 0.9083], ["Sc", 0.0389, 0.8041, 0.9846], ["Sc", 0.628, 0.3088, 0.4151], ["O", 0.8834, 0.0948, 0.8066], ["Sc", 0.2578, 0.0688, 0.6314], ["O", 0.5721, 0.3253, 0.0428], ["O", 0.4118, 0.8725, 0.9284], ["O", 0.9423, 0.2725, 0.5609], ["O", 0.7519, 0.3285, 0.2887], ["O", 0.1543, 0.6738, 0.3781], ["Sc", 0.7647, 0.4277, 0.7379], ["O", 0.9586, 0.6598, 0.9129], ["Sc", 0.2627, 0.2352, 0.9271], ["O", 0.6463, 0.7081, 0.5096], ["Y", 0.6875, 0.461, 0.1482], ["Sc", 0.7982, 0.7747, 0.5944], ["Sc", 0.0437, 0.1766, 0.4452], ["O", 0.5683, 0.9801, 0.6532], ["O", 0.593, 0.5605, 0.2971], ["O", 0.6805, 0.2662, 0.7857], ["Sc", 0.9591, 0.9295, 0.2135], ["Sc", 0.503, 0.0456, 0.4961], ["O", 0.9681, 0.7881, 0.6659], ["Sc", 0.0065, 0.6134, 0.7334], ["O", 0.2992, 0.3575, 0.0793], ["O", 0.9396, 0.4302, 0.7885], ["Sc", 0.8931, 0.2528, 0.1941], ["O", 0.0023, 0.3358, 0.3264], ["O", 0.099, 0.501, 0.1199], ["O", 0.2615, 0.4453, 0.6496], ["O", 0.0258, 0.5029, 0.5659], ["Sc", 0.4243, 0.749, 0.0633], ["Sc", 0.6747, 0.189, 0.9636], ["O", 0.4661, 0.7467, 0.7007], ["O", 0.5816, 0.082, 0.1097], ["O", 0.3409, 0.6235, 0.1868], ["Y", 0.0881, 0.8192, 0.4958], ["Y", 0.324, 0.613, 0.7556], ["Sc", 0.9394, 0.5834, 0.1734], ["O", 0.8935, 0.919, 0.0241], ["O", 0.3433, 0.9342, 0.5318], ["O", 0.1791, 0.6831, 0.6381], ["Sc", 0.0746, 0.3403, 0.6726], ["Sc", 0.513, 0.9577, 0.2296], ["O", 0.106, 0.9894, 0.0909], ["O", 0.665, 0.1402, 0.474], ["O", 0.052, 0.248, 0.0805], ["O", 0.2806, 0.0794, 0.8113], ["O", 0.1916, 0.1879, 0.3124], ["Sc", 0.9801, 0.0892, 0.9657], ["O", 0.4017, 0.3095, 0.8425], ["Sc", 0.7796, 0.9977, 0.4114], ["Sc", 0.7145, 0.0936, 0.7108], ["O", 0.0137, 0.7543, 0.1679], ["Sc", 0.0216, 0.4034, 0.9564], ["O", 0.2557, 0.4242, 0.3613], ["Sc", 0.255, 0.5416, 0.0316], ["O", 0.1862, 0.2314, 0.5577], ["O", 0.5127, 0.4897, 0.7183], ["O", 0.6768, 0.8001, 0.8993], ["Sc", 0.7106, 0.927, 0.042], ["O", 0.2175, 0.7508, 0.0197], ["O", 0.7686, 0.9224, 0.2337], ["Sc", 0.4181, 0.5168, 0.3186], ["O", 0.421, 0.5874, 0.9475], ["O", 0.8591, 0.5713, 0.3327], ["O", 0.8726, 0.823, 0.4268], ["O", 0.1009, 0.264, 0.8469], ["Sc", 0.2569, 0.9611, 0.9499], ["O", 0.7732, 0.6454, 0.1095], ["O", 0.6491, 0.0318, 0.8782], ["Sc", 0.7749, 0.6537, 0.9146], ["O", 0.1648, 0.5229, 0.8719], ["O", 0.4783, 0.3307, 0.2827], ["Sc", 0.4521, 0.22, 0.1419], ["O", 0.0849, 0.0127, 0.5745], ["O", 0.3156, 0.1098, 0.0603], ["O", 0.3456, 0.8799, 0.1919], ["Sc", 0.5728, 0.5458, 0.5533], ["O", 0.8251, 0.1497, 0.0549], ["O", 0.5781, 0.9047, 0.3949], ["Sc", 0.5424, 0.8818, 0.8059], ["O", 0.4059, 0.179, 0.5697]]}, "structure_after_r2scan": {"lattice_angstrom": [[11.055, -0.042, -0.082], [-0.042, 11.088, 0.17], [-0.082, 0.17, 10.714]], "sites_fractional": [["Sc", 0.2373, 0.0342, 0.2284], ["O", 0.403, 0.6262, 0.4808], ["Sc", 0.3364, 0.2596, 0.4097], ["Sc", 0.1959, 0.7578, 0.2221], ["Sc", 0.9746, 0.9689, 0.7081], ["Sc", 0.4076, 0.3404, 0.666], ["O", 0.4795, 0.397, 0.4977], ["Sc", 0.5163, 0.444, 0.9053], ["Sc", 0.469, 0.7937, 0.5271], ["O", 0.919, 0.088, 0.325], ["Sc", 0.8913, 0.4229, 0.4455], ["O", 0.4158, 0.1008, 0.3103], ["O", 0.7223, 0.4262, 0.5447], ["O", 0.8113, 0.9642, 0.6024], ["O", 0.0896, 0.9409, 0.855], ["O", 0.577, 0.8125, 0.1376], ["O", 0.8758, 0.4192, 0.089], ["Sc", 0.152, 0.3463, 0.2158], ["O", 0.8005, 0.6167, 0.7144], ["O", 0.1261, 0.9115, 0.3168], ["Y", 0.7156, 0.7264, 0.3004], ["Sc", 0.1926, 0.5426, 0.4984], ["O", 0.6914, 0.4919, 0.9104], ["Sc", 0.037, 0.8047, 0.9772], ["Sc", 0.6281, 0.3101, 0.4228], ["O", 0.8886, 0.0952, 0.7965], ["Sc", 0.2588, 0.0662, 0.6301], ["O", 0.5771, 0.3275, 0.0484], ["O", 0.4101, 0.8778, 0.9288], ["O", 0.9412, 0.2649, 0.5628], ["O", 0.7565, 0.3284, 0.2983], ["O", 0.1453, 0.6703, 0.3757], ["Sc", 0.7627, 0.4265, 0.7423], ["O", 0.9574, 0.653, 0.921], ["Sc", 0.263, 0.2378, 0.9286], ["O", 0.6447, 0.7121, 0.5098], ["Y", 0.6923, 0.4626, 0.1529], ["Sc", 0.7962, 0.7755, 0.6003], ["Sc", 0.044, 0.1726, 0.4475], ["O", 0.5763, 0.9747, 0.6497], ["O", 0.5943, 0.5568, 0.3051], ["O", 0.6833, 0.2628, 0.7821], ["Sc", 0.9613, 0.932, 0.2082], ["Sc", 0.504, 0.0472, 0.4947], ["O", 0.967, 0.7856, 0.6748], ["Sc", 0.0096, 0.6067, 0.7367], ["O", 0.2952, 0.3611, 0.0792], ["O", 0.9375, 0.4267, 0.7902], ["Sc", 0.8919, 0.2517, 0.1956], ["O", 0.0035, 0.3324, 0.3294], ["O", 0.0978, 0.5022, 0.1219], ["O", 0.2626, 0.4416, 0.651], ["O", 0.0241, 0.4948, 0.5657], ["Sc", 0.4211, 0.7498, 0.0633], ["Sc", 0.6706, 0.1889, 0.963], ["O", 0.4633, 0.7499, 0.7033], ["O", 0.5807, 0.0864, 0.1086], ["O", 0.3381, 0.6254, 0.1896], ["Y", 0.0785, 0.8119, 0.4942], ["Y", 0.3254, 0.6117, 0.7479], ["Sc", 0.9403, 0.5881, 0.167], ["O", 0.8974, 0.923, 0.0157], ["O", 0.3508, 0.9372, 0.5316], ["O", 0.1715, 0.6764, 0.6353], ["Sc", 0.0708, 0.3339, 0.6744], ["Sc", 0.5103, 0.9584, 0.2229], ["O", 0.107, 0.9981, 0.0886], ["O", 0.668, 0.1418, 0.4818], ["O", 0.0482, 0.2519, 0.087], ["O", 0.282, 0.0873, 0.8114], ["O", 0.1923, 0.1856, 0.3162], ["Sc", 0.9823, 0.0998, 0.9595], ["O", 0.4073, 0.3096, 0.8499], ["Sc", 0.776, 0.9958, 0.4082], ["Sc", 0.72, 0.0943, 0.704], ["O", 0.0134, 0.7585, 0.1645], ["Sc", 0.0189, 0.4046, 0.9614], ["O", 0.2565, 0.4225, 0.363], ["Sc", 0.2513, 0.5443, 0.0322], ["O", 0.1847, 0.2288, 0.564], ["O", 0.511, 0.4913, 0.7192], ["O", 0.682, 0.8007, 0.8919], ["Sc", 0.7169, 0.9242, 0.0357], ["O", 0.2141, 0.7528, 0.0183], ["O", 0.7738, 0.9192, 0.2276], ["Sc", 0.4184, 0.5161, 0.3232], ["O", 0.4163, 0.5903, 0.9477], ["O", 0.8587, 0.5675, 0.328], ["O", 0.8703, 0.8179, 0.4289], ["O", 0.0953, 0.2593, 0.8548], ["Sc", 0.2567, 0.9651, 0.9519], ["O", 0.7706, 0.6479, 0.1074], ["O", 0.6532, 0.0312, 0.8779], ["Sc", 0.7738, 0.652, 0.9101], ["O", 0.1594, 0.5253, 0.8678], ["O", 0.4775, 0.3296, 0.2868], ["Sc", 0.454, 0.2214, 0.1434], ["O", 0.0875, 0.0078, 0.5678], ["O", 0.3169, 0.1133, 0.0632], ["O", 0.3428, 0.8813, 0.1894], ["Sc", 0.5757, 0.5471, 0.5505], ["O", 0.8274, 0.1542, 0.0487], ["O", 0.5844, 0.9143, 0.3914], ["Sc", 0.5421, 0.8838, 0.8064], ["O", 0.4083, 0.1792, 0.5701]]}, "run_times": ["r²SCAN and HSE06 on the channel's crystal in our DFT code (8 atoms): 8 s on 16 vCPUs (Intel Xeon).", "melt and quench of the insulator on the channel with PET-MAD, 10 runs (280 atoms): 1,102 to 3,342 s each on 16 vCPUs (AMD EPYC).", "r²SCAN relaxation of the stack in our DFT code, 10 runs (376 atoms): 159 to 550 s each on 16 vCPUs (AMD EPYC, Intel Xeon).", "melt, quench and vibrations of the glass with PET-MAD, on its energy's gradient, 6 runs (105 atoms): 3,135 to 3,228 s each on 4 vCPUs (AMD EPYC).", "r²SCAN relaxation of the glass in our DFT code, 6 runs (105 atoms): 88 to 279 s each on 16 vCPUs (AMD EPYC, Intel Xeon).", "levels of the glass in our DFT code, once with HSE06 and twice with dielectric-dependent PBE0, 6 runs (105 atoms): 255 to 567 s each on 16 vCPUs (AMD EPYC, Intel Xeon)."]}